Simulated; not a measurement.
{"material": "amorphous Ge₀.₆Si₀.₄O₂ on GaN", "family": "amorphous insulators on GaN and silicon carbide", "design": {"channel": "GaN", "host": "Ge", "guest": "Si", "share": 0.4, "nitrogen": 0}, "what": "one periodic stack of amorphous Ge₀.₆Si₀.₄O₂ and GaN(0001), with two interfaces", "formula": "Ga120Ge24H18N120O89Si16", "method": "Quenched from the melt with the learned potential PET-MAD, and partly relaxed in r²SCAN with the channel's inner planes held. The barriers use this stack's line-up, HSE06 edges for the channel, and dielectric-dependent PBE0 edges for the vibrating glass. The channel is two mirrored halves, whose backs are capped with hydrogen and face each other across a gap.", "check_against_measurements": {"summary": "Barriers for holes were compared with 18 photoemission values from three groups, mostly of simple oxides on GaN. A change of insulator within one group's values was 0.63 eV off, against 1.03 eV for predicting no change, but among the metal oxides alone it was hardly better than predicting no change. Barriers for electrons failed the same check (1.6 eV off, no better than no change), and oxynitrides, the interface's own dipole and the other properties are unchecked.", "properties": {"barrier for holes": {"bar": "missed, with an error in a change of 0.63 eV, where 0.5 was allowed and predicting no change gives 1.03", "least_change_taken_as_resolved": "0.65 eV"}}, "failed": {"barrier for electrons": "an error in a change of 1.63 eV, against a bar of 0.50 and 1.60 for predicting no change"}}, "known_limit": "Against 12 measured cases on GaN and SiC, ten of this method's conduction edges were within about 0.8 eV, as often high as low. MgO's was about 3 eV too low, and that of an oxide of Al and Ti 1.5 eV too high. So a change in the barrier for electrons between insulators was no better than predicting none.", "caveats": ["By our own rule, a cell is partly crystallised if its cations' strongest Bragg peak is over half a perfect crystal's. Glassy ones have 0.15 to 0.4 of it, and some lie between.", "The hybrid's gaps of these glasses can miss those of real films by about 2 eV either way. Silica's is 9.9 eV against a measured 8.9 (Afanas'ev and Stesmans, 2000), and MgO's barriers on GaN are 2.3 eV for holes and 0.1 for electrons, against a measured 1.2 and 2.8 (Supardan and colleagues, 2019)."], "quench_ps": 13.8, "partly_crystallised": false, "strongest_bragg_peak_of_the_cations": 0.257, "barriers_ev": {"electrons": 1.947, "holes": 2.7}, "r2scan_gap_at_one_k_point_ev": 0.021, "largest_force_left_ev_angstrom": 0.249, "structure_from_learned_potential": {"lattice_angstrom": [[9.567, 5.524, 0.0], [-9.567, 5.524, 0.0], [0.0, 0.0, 48.713]], "sites_fractional": [["Ga", 0.0019, 0.5102, 0.5771], ["Ga", 0.1693, 0.8408, 0.5765], ["Ga", 0.005, 0.0072, 0.5753], ["Ga", 0.1727, 0.3406, 0.5748], ["Ga", 0.3369, 0.6716, 0.5752], ["Ga", 0.337, 0.1743, 0.5771], ["Ga", 0.5093, 0.5079, 0.576], ["Ga", 0.6792, 0.8428, 0.5786], ["Ga", 0.5054, 0.0041, 0.5763], ["Ga", 0.6687, 0.3309, 0.5776], ["Ga", 0.837, 0.6713, 0.5773], ["Ga", 0.8345, 0.1673, 0.5753], ["N", 0.1687, 0.6719, 0.5627], ["N", 0.3374, 0.0076, 0.5633], ["N", 0.1725, 0.175, 0.5622], ["N", 0.3405, 0.5076, 0.5619], ["N", 0.507, 0.8355, 0.5636], ["N", 0.5067, 0.338, 0.5632], ["N", 0.6734, 0.6739, 0.5635], ["N", 0.8381, 0.004, 0.5609], ["N", 0.6686, 0.1678, 0.5621], ["N", 0.834, 0.5011, 0.5637], ["N", 0.0031, 0.8375, 0.5631], ["N", 0.0041, 0.3424, 0.5644], ["Ga", 0.1667, 0.6673, 0.5229], ["Ga", 0.334, 0.0014, 0.5234], ["Ga", 0.1675, 0.1674, 0.5227], ["Ga", 0.3349, 0.5013, 0.5225], ["Ga", 0.5021, 0.8339, 0.5235], ["Ga", 0.501, 0.3336, 0.5234], ["Ga", 0.6678, 0.6684, 0.5235], ["Ga", 0.8333, 0.9997, 0.5224], ["Ga", 0.6666, 0.1667, 0.5228], ["Ga", 0.8329, 0.4997, 0.5235], ["Ga", 0.0002, 0.8338, 0.5232], ["Ga", 0.0003, 0.3345, 0.5234], ["N", 0.0, 0.5, 0.5095], ["N", 0.1667, 0.8333, 0.5095], ["N", 0.0, 0.0, 0.5095], ["N", 0.1667, 0.3333, 0.5095], ["N", 0.3333, 0.6667, 0.5095], ["N", 0.3333, 0.1667, 0.5095], ["N", 0.5, 0.5, 0.5095], ["N", 0.6667, 0.8333, 0.5095], ["N", 0.5, 0.0, 0.5095], ["N", 0.6667, 0.3333, 0.5095], ["N", 0.8333, 0.6667, 0.5095], ["N", 0.8333, 0.1667, 0.5095], ["Ga", 0.0, 0.5, 0.4693], ["Ga", 0.1667, 0.8333, 0.4693], ["Ga", 0.0, 0.0, 0.4693], ["Ga", 0.1667, 0.3333, 0.4693], ["Ga", 0.3333, 0.6667, 0.4693], ["Ga", 0.3333, 0.1667, 0.4693], ["Ga", 0.5, 0.5, 0.4693], ["Ga", 0.6667, 0.8333, 0.4693], ["Ga", 0.5, 0.0, 0.4693], ["Ga", 0.6667, 0.3333, 0.4693], ["Ga", 0.8333, 0.6667, 0.4693], ["Ga", 0.8333, 0.1667, 0.4693], ["N", 0.1667, 0.6667, 0.4562], ["N", 0.3333, 1.0, 0.4562], ["N", 0.1667, 0.1667, 0.4562], ["N", 0.3333, 0.5, 0.4562], ["N", 0.5, 0.8333, 0.4562], ["N", 0.5, 0.3333, 0.4562], ["N", 0.6667, 0.6667, 0.4562], ["N", 0.8333, 1.0, 0.4562], ["N", 0.6667, 0.1667, 0.4562], ["N", 0.8333, 0.5, 0.4562], ["N", 0.0, 0.8333, 0.4562], ["N", 1.0, 0.3333, 0.4562], ["Ga", 0.1667, 0.6667, 0.416], ["Ga", 0.3333, 1.0, 0.416], ["Ga", 0.1667, 0.1667, 0.416], ["Ga", 0.3333, 0.5, 0.416], ["Ga", 0.5, 0.8333, 0.416], ["Ga", 0.5, 0.3333, 0.416], ["Ga", 0.6667, 0.6667, 0.416], ["Ga", 0.8333, 1.0, 0.416], ["Ga", 0.6667, 0.1667, 0.416], ["Ga", 0.8333, 0.5, 0.416], ["Ga", 0.0, 0.8333, 0.416], ["Ga", 1.0, 0.3333, 0.416], ["N", 0.0, 0.5, 0.4029], ["N", 0.1667, 0.8333, 0.4029], ["N", 0.0, 0.0, 0.4029], ["N", 0.1667, 0.3333, 0.4029], ["N", 0.3333, 0.6667, 0.4029], ["N", 0.3333, 0.1667, 0.4029], ["N", 0.5, 0.5, 0.4029], ["N", 0.6667, 0.8333, 0.4029], ["N", 0.5, 0.0, 0.4029], ["N", 0.6667, 0.3333, 0.4029], ["N", 0.8333, 0.6667, 0.4029], ["N", 0.8333, 0.1667, 0.4029], ["Ga", 0.0, 0.5, 0.3627], ["Ga", 0.1667, 0.8333, 0.3627], ["Ga", 0.0, 0.0, 0.3627], ["Ga", 0.1667, 0.3333, 0.3627], ["Ga", 0.3333, 0.6667, 0.3627], ["Ga", 0.3333, 0.1667, 0.3627], ["Ga", 0.5, 0.5, 0.3627], ["Ga", 0.6667, 0.8333, 0.3627], ["Ga", 0.5, 0.0, 0.3627], ["Ga", 0.6667, 0.3333, 0.3627], ["Ga", 0.8333, 0.6667, 0.3627], ["Ga", 0.8333, 0.1667, 0.3627], ["N", 0.1667, 0.6667, 0.3496], ["N", 0.3333, 1.0, 0.3496], ["N", 0.1667, 0.1667, 0.3496], ["N", 0.3333, 0.5, 0.3496], ["N", 0.5, 0.8333, 0.3496], ["N", 0.5, 0.3333, 0.3496], ["N", 0.6667, 0.6667, 0.3496], ["N", 0.8333, 1.0, 0.3496], ["N", 0.6667, 0.1667, 0.3496], ["N", 0.8333, 0.5, 0.3496], ["N", 0.0, 0.8333, 0.3496], ["N", 1.0, 0.3333, 0.3496], ["H", 0.3333, 1.0, 0.3286], ["H", 0.1667, 0.1667, 0.3286], ["H", 0.3333, 0.5, 0.3286], ["H", 0.5, 0.8333, 0.3286], ["H", 0.6667, 0.6667, 0.3286], ["H", 0.6667, 0.1667, 0.3286], ["H", 0.8333, 0.5, 0.3286], ["H", 0.0, 0.8333, 0.3286], ["H", 1.0, 0.3333, 0.3286], ["Ga", 0.9987, 0.4943, 0.0016], ["Ga", 0.1627, 0.8267, 0.0009], ["Ga", 0.9995, 0.0, 0.0059], ["Ga", 0.1699, 0.3381, 0.0006], ["Ga", 0.3344, 0.6631, 0.9996], ["Ga", 0.3409, 0.1665, 0.0003], ["Ga", 0.5003, 0.4981, 1.0], ["Ga", 0.6604, 0.8264, 0.9978], ["Ga", 0.495, 0.9948, 0.9974], ["Ga", 0.6647, 0.3329, 0.9993], ["Ga", 0.8307, 0.6615, 0.0003], ["Ga", 0.8315, 0.1661, 0.9988], ["N", 0.1647, 0.6627, 0.014], ["N", 0.3289, 0.994, 0.0132], ["N", 0.1694, 0.1665, 0.0123], ["N", 0.337, 0.5021, 0.0144], ["N", 0.5003, 0.8333, 0.0131], ["N", 0.5016, 0.3331, 0.0148], ["N", 0.6682, 0.6663, 0.0132], ["N", 0.8296, 0.9947, 0.0125], ["N", 0.6616, 0.1626, 0.0117], ["N", 0.8315, 0.4969, 0.0146], ["N", 0.9994, 0.8328, 0.0133], ["N", 0.9982, 0.3258, 0.014], ["Ga", 0.1669, 0.6658, 0.0533], ["Ga", 0.3338, 0.9993, 0.0528], ["Ga", 0.1691, 0.1685, 0.0534], ["Ga", 0.3349, 0.5014, 0.0534], ["Ga", 0.5, 0.8336, 0.0525], ["Ga", 0.5013, 0.3342, 0.0535], ["Ga", 0.6665, 0.6667, 0.0527], ["Ga", 0.8304, 0.9988, 0.0532], ["Ga", 0.6651, 0.1661, 0.052], ["Ga", 0.8325, 0.499, 0.0535], ["Ga", 0.9999, 0.8316, 0.0538], ["Ga", 0.9994, 0.332, 0.0533], ["N", 0.0, 0.5, 0.0665], ["N", 0.1667, 0.8333, 0.0665], ["N", 0.0, 0.0, 0.0665], ["N", 0.1667, 0.3333, 0.0665], ["N", 0.3333, 0.6667, 0.0665], ["N", 0.3333, 0.1667, 0.0665], ["N", 0.5, 0.5, 0.0665], ["N", 0.6667, 0.8333, 0.0665], ["N", 0.5, 0.0, 0.0665], ["N", 0.6667, 0.3333, 0.0665], ["N", 0.8333, 0.6667, 0.0665], ["N", 0.8333, 0.1667, 0.0665], ["Ga", 0.0, 0.5, 0.1066], ["Ga", 0.1667, 0.8333, 0.1066], ["Ga", 0.0, 0.0, 0.1066], ["Ga", 0.1667, 0.3333, 0.1066], ["Ga", 0.3333, 0.6667, 0.1066], ["Ga", 0.3333, 0.1667, 0.1066], ["Ga", 0.5, 0.5, 0.1066], ["Ga", 0.6667, 0.8333, 0.1066], ["Ga", 0.5, 0.0, 0.1066], ["Ga", 0.6667, 0.3333, 0.1066], ["Ga", 0.8333, 0.6667, 0.1066], ["Ga", 0.8333, 0.1667, 0.1066], ["N", 0.1667, 0.6667, 0.1198], ["N", 0.3333, 1.0, 0.1198], ["N", 0.1667, 0.1667, 0.1198], ["N", 0.3333, 0.5, 0.1198], ["N", 0.5, 0.8333, 0.1198], ["N", 0.5, 0.3333, 0.1198], ["N", 0.6667, 0.6667, 0.1198], ["N", 0.8333, 1.0, 0.1198], ["N", 0.6667, 0.1667, 0.1198], ["N", 0.8333, 0.5, 0.1198], ["N", 0.0, 0.8333, 0.1198], ["N", 1.0, 0.3333, 0.1198], ["Ga", 0.1667, 0.6667, 0.1599], ["Ga", 0.3333, 1.0, 0.1599], ["Ga", 0.1667, 0.1667, 0.1599], ["Ga", 0.3333, 0.5, 0.1599], ["Ga", 0.5, 0.8333, 0.1599], ["Ga", 0.5, 0.3333, 0.1599], ["Ga", 0.6667, 0.6667, 0.1599], ["Ga", 0.8333, 1.0, 0.1599], ["Ga", 0.6667, 0.1667, 0.1599], ["Ga", 0.8333, 0.5, 0.1599], ["Ga", 0.0, 0.8333, 0.1599], ["Ga", 1.0, 0.3333, 0.1599], ["N", 0.0, 0.5, 0.1731], ["N", 0.1667, 0.8333, 0.1731], ["N", 0.0, 0.0, 0.1731], ["N", 0.1667, 0.3333, 0.1731], ["N", 0.3333, 0.6667, 0.1731], ["N", 0.3333, 0.1667, 0.1731], ["N", 0.5, 0.5, 0.1731], ["N", 0.6667, 0.8333, 0.1731], ["N", 0.5, 0.0, 0.1731], ["N", 0.6667, 0.3333, 0.1731], ["N", 0.8333, 0.6667, 0.1731], ["N", 0.8333, 0.1667, 0.1731], ["Ga", 0.0, 0.5, 0.2133], ["Ga", 0.1667, 0.8333, 0.2133], ["Ga", 0.0, 0.0, 0.2133], ["Ga", 0.1667, 0.3333, 0.2133], ["Ga", 0.3333, 0.6667, 0.2133], ["Ga", 0.3333, 0.1667, 0.2133], ["Ga", 0.5, 0.5, 0.2133], ["Ga", 0.6667, 0.8333, 0.2133], ["Ga", 0.5, 0.0, 0.2133], ["Ga", 0.6667, 0.3333, 0.2133], ["Ga", 0.8333, 0.6667, 0.2133], ["Ga", 0.8333, 0.1667, 0.2133], ["N", 0.1667, 0.6667, 0.2264], ["N", 0.3333, 1.0, 0.2264], ["N", 0.1667, 0.1667, 0.2264], ["N", 0.3333, 0.5, 0.2264], ["N", 0.5, 0.8333, 0.2264], ["N", 0.5, 0.3333, 0.2264], ["N", 0.6667, 0.6667, 0.2264], ["N", 0.8333, 1.0, 0.2264], ["N", 0.6667, 0.1667, 0.2264], ["N", 0.8333, 0.5, 0.2264], ["N", 0.0, 0.8333, 0.2264], ["N", 1.0, 0.3333, 0.2264], ["H", 0.3333, 1.0, 0.2473], ["H", 0.1667, 0.1667, 0.2473], ["H", 0.3333, 0.5, 0.2473], ["H", 0.5, 0.8333, 0.2473], ["H", 0.6667, 0.6667, 0.2473], ["H", 0.6667, 0.1667, 0.2473], ["H", 0.8333, 0.5, 0.2473], ["H", 0.0, 0.8333, 0.2473], ["H", 1.0, 0.3333, 0.2473], ["Ge", 0.4587, 0.3284, 0.9455], ["Ge", 0.7088, 0.0249, 0.788], ["O", 0.8339, 0.6825, 0.7133], ["O", 0.0203, 0.1277, 0.7282], ["O", 0.2456, 0.7718, 0.9194], ["O", 0.867, 0.0352, 0.7786], ["O", 0.589, 0.1329, 0.8893], ["O", 0.023, 0.3473, 0.6405], ["O", 0.8006, 0.1214, 0.9633], ["O", 0.2092, 0.963, 0.8208], ["Ge", 0.8472, 0.4994, 0.9512], ["Si", 0.8695, 0.0948, 0.9365], ["O", 0.6837, 0.3628, 0.9616], ["Si", 0.1774, 0.3151, 0.9361], ["O", 0.2818, 0.1246, 0.7295], ["O", 0.6046, 0.9819, 0.7583], ["Si", 0.583, 0.8584, 0.8452], ["O", 0.6262, 0.5087, 0.8673], ["O", 0.679, 0.292, 0.6135], ["O", 0.5738, 0.8977, 0.9134], ["O", 0.3308, 0.2052, 0.6141], ["Ge", 0.7213, 0.7172, 0.7329], ["O", 0.4231, 0.8242, 0.8508], ["O", 0.8467, 0.7456, 0.8696], ["O", 0.7891, 0.1888, 0.7282], ["O", 0.6257, 0.9212, 0.66], ["O", 0.7054, 0.8473, 0.7148], ["Si", 0.9296, 0.2325, 0.6623], ["O", 0.3042, 0.9076, 0.7445], ["O", 0.0927, 0.7248, 0.8657], ["O", 0.3087, 0.6739, 0.9633], ["Ge", 0.1002, 0.0288, 0.7272], ["O", 0.5381, 0.1624, 0.7373], ["O", 0.0068, 0.3015, 0.6913], ["O", 0.398, 0.2261, 0.8693], ["O", 0.5398, 0.163, 0.66], ["O", 0.2989, 0.4659, 0.768], ["Ge", 0.3714, 0.0154, 0.8066], ["O", 0.5316, 0.6421, 0.6784], ["O", 0.6069, 0.7313, 0.8543], ["O", 0.8277, 0.9318, 0.934], ["O", 0.8714, 0.6615, 0.9641], ["Si", 0.682, 0.6715, 0.8743], ["O", 0.8246, 0.1332, 0.6113], ["O", 0.1537, 0.3528, 0.8588], ["O", 0.8425, 0.6575, 0.6141], ["O", 0.5488, 0.9871, 0.7054], ["Si", 0.1529, 0.4662, 0.773], ["O", 0.376, 0.8663, 0.7959], ["O", 0.8974, 0.1976, 0.8326], ["Ge", 0.1632, 0.5078, 0.6313], ["O", 0.1548, 0.4024, 0.9121], ["O", 0.0088, 0.0377, 0.6116], ["O", 0.7767, 0.217, 0.6618], ["Ge", 0.0727, 0.7445, 0.9287], ["O", 0.0352, 0.1666, 0.9391], ["O", 0.2256, 0.4022, 0.6118], ["O", 0.7701, 0.4445, 0.6562], ["O", 0.0249, 0.5498, 0.6177], ["Si", 0.3179, 0.8098, 0.9503], ["Ge", 0.6519, 0.8074, 0.9297], ["Ge", 0.3557, 0.5183, 0.6779], ["O", 0.0522, 0.9197, 0.6988], ["O", 0.0451, 0.9462, 0.7593], ["Ge", 0.4028, 0.563, 0.7404], ["O", 0.6859, 0.9899, 0.8646], ["O", 0.3995, 0.1774, 0.9654], ["O", 0.2043, 0.3862, 0.9656], ["Ge", 0.0768, 0.2787, 0.828], ["O", 0.1674, 0.8135, 0.9618], ["O", 0.5099, 0.4811, 0.9637], ["Si", 0.8645, 0.0207, 0.6237], ["O", 0.3117, 0.9474, 0.8797], ["O", 0.1743, 0.6235, 0.7709], ["O", 0.9371, 0.577, 0.9201], ["O", 0.9827, 0.7018, 0.6665], ["O", 0.8121, 0.1383, 0.9096], ["O", 0.9523, 0.8993, 0.8093], ["O", 0.3033, 0.6756, 0.614], ["Ge", 0.272, 0.7735, 0.8719], ["Ge", 0.5287, 0.003, 0.6702], ["O", 0.0522, 0.8682, 0.9111], ["O", 0.4269, 0.7312, 0.7451], ["Si", 0.6257, 0.0819, 0.7318], ["Ge", 0.024, 0.8334, 0.8755], ["Ge", 0.6686, 0.8152, 0.6789], ["O", 0.5091, 0.5052, 0.6136], ["O", 0.3546, 0.8747, 0.6621], ["Ge", 0.8183, 0.3022, 0.8224], ["O", 0.6461, 0.6842, 0.9067], ["O", 0.9694, 0.4618, 0.9655], ["Ge", 0.4814, 0.3874, 0.8859], ["O", 0.106, 0.41, 0.8041], ["O", 0.4479, 0.9508, 0.9611], ["Si", 0.3769, 0.0792, 0.7473], ["O", 0.8145, 0.8057, 0.6678], ["O", 0.7221, 0.1854, 0.7952], ["O", 0.0352, 0.3715, 0.7508], ["O", 0.301, 0.4764, 0.7118], ["Si", 0.093, 0.008, 0.8261], ["O", 0.7359, 0.8662, 0.6146], ["O", 0.4952, 0.1008, 0.8327], ["O", 0.244, 0.6076, 0.8782], ["Si", 0.9208, 0.7773, 0.6863], ["Ge", 0.4504, 0.102, 0.8674], ["Si", 0.2354, 0.4608, 0.8831], ["Ge", 0.3253, 0.7847, 0.7635], ["Si", 0.9104, 0.9137, 0.778], ["O", 0.1815, 0.8474, 0.6141], ["Ge", 0.3275, 0.8482, 0.6269], ["O", 0.3826, 0.1219, 0.7795], ["O", 0.0695, 0.99, 0.859], ["O", 0.5612, 0.5663, 0.739], ["Si", 0.6641, 0.0401, 0.8944], ["O", 0.3881, 0.4762, 0.8855], ["O", 0.597, 0.7634, 0.9633], ["Ge", 0.9014, 0.5891, 0.6383], ["O", 0.3006, 0.2847, 0.9275], ["O", 0.2486, 0.5735, 0.6628], ["O", 0.7789, 0.7702, 0.7666], ["O", 0.4861, 0.9716, 0.613], ["Ge", 0.3594, 0.3629, 0.6263], ["O", 0.1388, 0.168, 0.8179], ["O", 0.6298, 0.897, 0.8134], ["O", 0.5601, 0.3688, 0.9157], ["Ge", 0.9661, 0.2479, 0.7248], ["O", 0.3368, 0.3681, 0.6616], ["O", 0.9079, 0.0784, 0.656], ["Si", 0.69, 0.2805, 0.646]]}, "structure_after_r2scan": {"lattice_angstrom": [[9.567, 5.524, 0.0], [-9.567, 5.524, 0.0], [0.0, 0.0, 48.713]], "sites_fractional": [["Ga", 0.9995, 0.5087, 0.5768], ["Ga", 0.1675, 0.8386, 0.5761], ["Ga", 0.0022, 0.0033, 0.575], ["Ga", 0.1696, 0.3388, 0.5744], ["Ga", 0.3336, 0.668, 0.5754], ["Ga", 0.3344, 0.1726, 0.5772], ["Ga", 0.5053, 0.5044, 0.5764], ["Ga", 0.6749, 0.8393, 0.5776], ["Ga", 0.502, 0.0013, 0.5763], ["Ga", 0.6656, 0.3276, 0.5773], ["Ga", 0.8346, 0.6677, 0.5771], ["Ga", 0.8327, 0.1652, 0.5746], ["N", 0.1667, 0.6697, 0.5625], ["N", 0.3355, 0.0064, 0.5633], ["N", 0.1683, 0.1718, 0.5624], ["N", 0.3378, 0.5049, 0.5621], ["N", 0.5035, 0.8324, 0.5635], ["N", 0.5041, 0.336, 0.5633], ["N", 0.6704, 0.6705, 0.5636], ["N", 0.8356, 0.001, 0.5608], ["N", 0.6663, 0.1643, 0.562], ["N", 0.8312, 0.498, 0.5636], ["N", 0.0003, 0.8342, 0.563], ["N", 0.0011, 0.3402, 0.5642], ["Ga", 0.1665, 0.667, 0.5227], ["Ga", 0.3338, 0.0014, 0.5233], ["Ga", 0.167, 0.167, 0.5226], ["Ga", 0.3347, 0.5012, 0.5225], ["Ga", 0.5012, 0.8333, 0.5233], ["Ga", 0.5006, 0.3334, 0.5233], ["Ga", 0.6672, 0.6677, 0.5234], ["Ga", 0.8331, 0.9994, 0.5221], ["Ga", 0.666, 0.1662, 0.5226], ["Ga", 0.8326, 0.4993, 0.5233], ["Ga", 0.9999, 0.8332, 0.5231], ["Ga", 1.0, 0.3345, 0.5231], ["N", 0.0, 0.5, 0.5095], ["N", 0.1667, 0.8333, 0.5095], ["N", 0.0, 0.0, 0.5095], ["N", 0.1667, 0.3333, 0.5095], ["N", 0.3333, 0.6667, 0.5095], ["N", 0.3333, 0.1667, 0.5095], ["N", 0.5, 0.5, 0.5095], ["N", 0.6667, 0.8333, 0.5095], ["N", 0.5, 0.0, 0.5095], ["N", 0.6667, 0.3333, 0.5095], ["N", 0.8333, 0.6667, 0.5095], ["N", 0.8333, 0.1667, 0.5095], ["Ga", 0.0, 0.5, 0.4693], ["Ga", 0.1667, 0.8333, 0.4693], ["Ga", 0.0, 0.0, 0.4693], ["Ga", 0.1667, 0.3333, 0.4693], ["Ga", 0.3333, 0.6667, 0.4693], ["Ga", 0.3333, 0.1667, 0.4693], ["Ga", 0.5, 0.5, 0.4693], ["Ga", 0.6667, 0.8333, 0.4693], ["Ga", 0.5, 0.0, 0.4693], ["Ga", 0.6667, 0.3333, 0.4693], ["Ga", 0.8333, 0.6667, 0.4693], ["Ga", 0.8333, 0.1667, 0.4693], ["N", 0.1667, 0.6667, 0.4562], ["N", 0.3333, 1.0, 0.4562], ["N", 0.1667, 0.1667, 0.4562], ["N", 0.3333, 0.5, 0.4562], ["N", 0.5, 0.8333, 0.4562], ["N", 0.5, 0.3333, 0.4562], ["N", 0.6667, 0.6667, 0.4562], ["N", 0.8333, 1.0, 0.4562], ["N", 0.6667, 0.1667, 0.4562], ["N", 0.8333, 0.5, 0.4562], ["N", 0.0, 0.8333, 0.4562], ["N", 1.0, 0.3333, 0.4562], ["Ga", 0.1667, 0.6667, 0.416], ["Ga", 0.3333, 1.0, 0.416], ["Ga", 0.1667, 0.1667, 0.416], ["Ga", 0.3333, 0.5, 0.416], ["Ga", 0.5, 0.8333, 0.416], ["Ga", 0.5, 0.3333, 0.416], ["Ga", 0.6667, 0.6667, 0.416], ["Ga", 0.8333, 1.0, 0.416], ["Ga", 0.6667, 0.1667, 0.416], ["Ga", 0.8333, 0.5, 0.416], ["Ga", 0.0, 0.8333, 0.416], ["Ga", 1.0, 0.3333, 0.416], ["N", 0.0, 0.5, 0.4029], ["N", 0.1667, 0.8333, 0.4029], ["N", 0.0, 0.0, 0.4029], ["N", 0.1667, 0.3333, 0.4029], ["N", 0.3333, 0.6667, 0.4029], ["N", 0.3333, 0.1667, 0.4029], ["N", 0.5, 0.5, 0.4029], ["N", 0.6667, 0.8333, 0.4029], ["N", 0.5, 0.0, 0.4029], ["N", 0.6667, 0.3333, 0.4029], ["N", 0.8333, 0.6667, 0.4029], ["N", 0.8333, 0.1667, 0.4029], ["Ga", 0.0, 0.5, 0.3627], ["Ga", 0.1667, 0.8333, 0.3627], ["Ga", 0.0, 0.0, 0.3627], ["Ga", 0.1667, 0.3333, 0.3627], ["Ga", 0.3333, 0.6667, 0.3627], ["Ga", 0.3333, 0.1667, 0.3627], ["Ga", 0.5, 0.5, 0.3627], ["Ga", 0.6667, 0.8333, 0.3627], ["Ga", 0.5, 0.0, 0.3627], ["Ga", 0.6667, 0.3333, 0.3627], ["Ga", 0.8333, 0.6667, 0.3627], ["Ga", 0.8333, 0.1667, 0.3627], ["N", 0.1667, 0.6667, 0.3496], ["N", 0.3333, 1.0, 0.3496], ["N", 0.1667, 0.1667, 0.3496], ["N", 0.3333, 0.5, 0.3496], ["N", 0.5, 0.8333, 0.3496], ["N", 0.5, 0.3333, 0.3496], ["N", 0.6667, 0.6667, 0.3496], ["N", 0.8333, 1.0, 0.3496], ["N", 0.6667, 0.1667, 0.3496], ["N", 0.8333, 0.5, 0.3496], ["N", 0.0, 0.8333, 0.3496], ["N", 1.0, 0.3333, 0.3496], ["H", 0.3333, 1.0, 0.3286], ["H", 0.1667, 0.1667, 0.3286], ["H", 0.3333, 0.5, 0.3286], ["H", 0.5, 0.8333, 0.3286], ["H", 0.6667, 0.6667, 0.3286], ["H", 0.6667, 0.1667, 0.3286], ["H", 0.8333, 0.5, 0.3286], ["H", 0.0, 0.8333, 0.3286], ["H", 1.0, 0.3333, 0.3286], ["Ga", 0.9985, 0.4939, 0.0014], ["Ga", 0.1636, 0.8288, 0.0016], ["Ga", 0.9994, 0.0016, 0.0063], ["Ga", 0.1676, 0.3362, 0.0008], ["Ga", 0.3329, 0.6645, 0.9991], ["Ga", 0.3389, 0.1676, 0.9996], ["Ga", 0.4996, 0.4981, 0.9996], ["Ga", 0.6593, 0.827, 0.9985], ["Ga", 0.4925, 0.9929, 0.9967], ["Ga", 0.6656, 0.334, 0.9996], ["Ga", 0.8341, 0.6641, 0.9999], ["Ga", 0.8329, 0.1664, 0.998], ["N", 0.1642, 0.6634, 0.0138], ["N", 0.3303, 0.9968, 0.0128], ["N", 0.1693, 0.1669, 0.0128], ["N", 0.3349, 0.5018, 0.0135], ["N", 0.4981, 0.833, 0.013], ["N", 0.5011, 0.3329, 0.0141], ["N", 0.669, 0.6662, 0.0124], ["N", 0.8287, 0.9959, 0.0123], ["N", 0.6621, 0.1618, 0.0107], ["N", 0.8322, 0.499, 0.0142], ["N", 0.9992, 0.8335, 0.0132], ["N", 0.9975, 0.3265, 0.014], ["Ga", 0.1668, 0.6656, 0.0534], ["Ga", 0.3342, 0.0001, 0.0528], ["Ga", 0.1693, 0.1687, 0.0536], ["Ga", 0.3343, 0.5014, 0.0531], ["Ga", 0.4992, 0.8336, 0.0526], ["Ga", 0.501, 0.334, 0.0533], ["Ga", 0.6667, 0.6665, 0.0525], ["Ga", 0.8302, 0.9993, 0.0532], ["Ga", 0.6652, 0.1657, 0.0518], ["Ga", 0.8326, 0.4992, 0.0534], ["Ga", 0.9997, 0.8316, 0.054], ["Ga", 0.9993, 0.3322, 0.0534], ["N", 0.0, 0.5, 0.0665], ["N", 0.1667, 0.8333, 0.0665], ["N", 0.0, 0.0, 0.0665], ["N", 0.1667, 0.3333, 0.0665], ["N", 0.3333, 0.6667, 0.0665], ["N", 0.3333, 0.1667, 0.0665], ["N", 0.5, 0.5, 0.0665], ["N", 0.6667, 0.8333, 0.0665], ["N", 0.5, 0.0, 0.0665], ["N", 0.6667, 0.3333, 0.0665], ["N", 0.8333, 0.6667, 0.0665], ["N", 0.8333, 0.1667, 0.0665], ["Ga", 0.0, 0.5, 0.1066], ["Ga", 0.1667, 0.8333, 0.1066], ["Ga", 0.0, 0.0, 0.1066], ["Ga", 0.1667, 0.3333, 0.1066], ["Ga", 0.3333, 0.6667, 0.1066], ["Ga", 0.3333, 0.1667, 0.1066], ["Ga", 0.5, 0.5, 0.1066], ["Ga", 0.6667, 0.8333, 0.1066], ["Ga", 0.5, 0.0, 0.1066], ["Ga", 0.6667, 0.3333, 0.1066], ["Ga", 0.8333, 0.6667, 0.1066], ["Ga", 0.8333, 0.1667, 0.1066], ["N", 0.1667, 0.6667, 0.1198], ["N", 0.3333, 1.0, 0.1198], ["N", 0.1667, 0.1667, 0.1198], ["N", 0.3333, 0.5, 0.1198], ["N", 0.5, 0.8333, 0.1198], ["N", 0.5, 0.3333, 0.1198], ["N", 0.6667, 0.6667, 0.1198], ["N", 0.8333, 1.0, 0.1198], ["N", 0.6667, 0.1667, 0.1198], ["N", 0.8333, 0.5, 0.1198], ["N", 0.0, 0.8333, 0.1198], ["N", 1.0, 0.3333, 0.1198], ["Ga", 0.1667, 0.6667, 0.1599], ["Ga", 0.3333, 1.0, 0.1599], ["Ga", 0.1667, 0.1667, 0.1599], ["Ga", 0.3333, 0.5, 0.1599], ["Ga", 0.5, 0.8333, 0.1599], ["Ga", 0.5, 0.3333, 0.1599], ["Ga", 0.6667, 0.6667, 0.1599], ["Ga", 0.8333, 1.0, 0.1599], ["Ga", 0.6667, 0.1667, 0.1599], ["Ga", 0.8333, 0.5, 0.1599], ["Ga", 0.0, 0.8333, 0.1599], ["Ga", 1.0, 0.3333, 0.1599], ["N", 0.0, 0.5, 0.1731], ["N", 0.1667, 0.8333, 0.1731], ["N", 0.0, 0.0, 0.1731], ["N", 0.1667, 0.3333, 0.1731], ["N", 0.3333, 0.6667, 0.1731], ["N", 0.3333, 0.1667, 0.1731], ["N", 0.5, 0.5, 0.1731], ["N", 0.6667, 0.8333, 0.1731], ["N", 0.5, 0.0, 0.1731], ["N", 0.6667, 0.3333, 0.1731], ["N", 0.8333, 0.6667, 0.1731], ["N", 0.8333, 0.1667, 0.1731], ["Ga", 0.0, 0.5, 0.2133], ["Ga", 0.1667, 0.8333, 0.2133], ["Ga", 0.0, 0.0, 0.2133], ["Ga", 0.1667, 0.3333, 0.2133], ["Ga", 0.3333, 0.6667, 0.2133], ["Ga", 0.3333, 0.1667, 0.2133], ["Ga", 0.5, 0.5, 0.2133], ["Ga", 0.6667, 0.8333, 0.2133], ["Ga", 0.5, 0.0, 0.2133], ["Ga", 0.6667, 0.3333, 0.2133], ["Ga", 0.8333, 0.6667, 0.2133], ["Ga", 0.8333, 0.1667, 0.2133], ["N", 0.1667, 0.6667, 0.2264], ["N", 0.3333, 1.0, 0.2264], ["N", 0.1667, 0.1667, 0.2264], ["N", 0.3333, 0.5, 0.2264], ["N", 0.5, 0.8333, 0.2264], ["N", 0.5, 0.3333, 0.2264], ["N", 0.6667, 0.6667, 0.2264], ["N", 0.8333, 1.0, 0.2264], ["N", 0.6667, 0.1667, 0.2264], ["N", 0.8333, 0.5, 0.2264], ["N", 0.0, 0.8333, 0.2264], ["N", 1.0, 0.3333, 0.2264], ["H", 0.3333, 1.0, 0.2473], ["H", 0.1667, 0.1667, 0.2473], ["H", 0.3333, 0.5, 0.2473], ["H", 0.5, 0.8333, 0.2473], ["H", 0.6667, 0.6667, 0.2473], ["H", 0.6667, 0.1667, 0.2473], ["H", 0.8333, 0.5, 0.2473], ["H", 0.0, 0.8333, 0.2473], ["H", 1.0, 0.3333, 0.2473], ["Ge", 0.4471, 0.3331, 0.9445], ["Ge", 0.6745, 0.9981, 0.7886], ["O", 0.8069, 0.6615, 0.7141], ["O", 0.9854, 0.1036, 0.7256], ["O", 0.2272, 0.7667, 0.9189], ["O", 0.8316, 0.0126, 0.7781], ["O", 0.5599, 0.1345, 0.8897], ["O", 0.0072, 0.3394, 0.6412], ["O", 0.8283, 0.1381, 0.9615], ["O", 0.1809, 0.9482, 0.8214], ["Ge", 0.8427, 0.4901, 0.9505], ["Si", 0.8674, 0.1044, 0.9321], ["O", 0.6772, 0.3644, 0.9617], ["Si", 0.1683, 0.3195, 0.9327], ["O", 0.2541, 0.1091, 0.7306], ["O", 0.5745, 0.9768, 0.7597], ["Si", 0.5476, 0.8499, 0.8465], ["O", 0.6068, 0.5131, 0.8683], ["O", 0.6629, 0.2777, 0.6129], ["O", 0.5552, 0.8958, 0.9109], ["O", 0.3187, 0.201, 0.6139], ["Ge", 0.6982, 0.6972, 0.7348], ["O", 0.3995, 0.8313, 0.8552], ["O", 0.8275, 0.757, 0.8724], ["O", 0.7651, 0.1783, 0.7293], ["O", 0.616, 0.9115, 0.6613], ["O", 0.6816, 0.8281, 0.7169], ["Si", 0.9155, 0.2242, 0.6633], ["O", 0.2794, 0.8922, 0.7453], ["O", 0.0665, 0.7286, 0.8689], ["O", 0.304, 0.6724, 0.9624], ["Ge", 0.073, 0.012, 0.7283], ["O", 0.5094, 0.1495, 0.7364], ["O", 0.9838, 0.2934, 0.6926], ["O", 0.3761, 0.235, 0.8684], ["O", 0.5239, 0.1493, 0.6595], ["O", 0.2736, 0.4502, 0.7697], ["Ge", 0.3443, 0.0024, 0.8078], ["O", 0.512, 0.6279, 0.6783], ["O", 0.592, 0.7452, 0.8589], ["O", 0.8156, 0.9395, 0.9281], ["O", 0.8827, 0.6634, 0.9627], ["Si", 0.663, 0.6729, 0.877], ["O", 0.8245, 0.1282, 0.6107], ["O", 0.1168, 0.3402, 0.8623], ["O", 0.8294, 0.6468, 0.614], ["O", 0.5305, 0.9747, 0.7059], ["Si", 0.1272, 0.4496, 0.7748], ["O", 0.3484, 0.8524, 0.7975], ["O", 0.8922, 0.1514, 0.8351], ["Ge", 0.1494, 0.499, 0.6316], ["O", 0.1626, 0.4365, 0.9139], ["O", 0.994, 0.0151, 0.612], ["O", 0.7594, 0.1999, 0.6608], ["Ge", 0.0448, 0.7396, 0.9324], ["O", 0.0298, 0.1736, 0.9255], ["O", 0.2112, 0.3937, 0.612], ["O", 0.7554, 0.4304, 0.6555], ["O", 0.0141, 0.5432, 0.6178], ["Si", 0.307, 0.8067, 0.9496], ["Ge", 0.6397, 0.8135, 0.9294], ["Ge", 0.3355, 0.5071, 0.6794], ["O", 0.0297, 0.8989, 0.7007], ["O", 0.0203, 0.9368, 0.7609], ["Ge", 0.379, 0.55, 0.7426], ["O", 0.6592, 0.0096, 0.8616], ["O", 0.3739, 0.1779, 0.9631], ["O", 0.1771, 0.3473, 0.9646], ["Ge", 0.0699, 0.2727, 0.8299], ["O", 0.1627, 0.8136, 0.9622], ["O", 0.4969, 0.4847, 0.963], ["Si", 0.8578, 0.0133, 0.6247], ["O", 0.2812, 0.9519, 0.8817], ["O", 0.1479, 0.6063, 0.7716], ["O", 0.9278, 0.5711, 0.9193], ["O", 0.962, 0.6876, 0.6673], ["O", 0.7873, 0.1449, 0.9082], ["O", 0.9293, 0.8967, 0.8113], ["O", 0.2931, 0.6664, 0.614], ["Ge", 0.2423, 0.7731, 0.8769], ["Ge", 0.516, 0.9918, 0.6707], ["O", 0.0307, 0.868, 0.9151], ["O", 0.4061, 0.7193, 0.7478], ["Si", 0.6011, 0.0732, 0.7322], ["Ge", 0.0042, 0.8399, 0.8792], ["Ge", 0.6489, 0.7998, 0.681], ["O", 0.4969, 0.4991, 0.6139], ["O", 0.3434, 0.8626, 0.6619], ["Ge", 0.7496, 0.178, 0.838], ["O", 0.62, 0.6762, 0.9092], ["O", 0.9674, 0.4587, 0.9652], ["Ge", 0.4568, 0.3921, 0.887], ["O", 0.0793, 0.3934, 0.8059], ["O", 0.4397, 0.9489, 0.96], ["Si", 0.3504, 0.0638, 0.748], ["O", 0.7953, 0.7931, 0.6691], ["O", 0.6932, 0.1517, 0.8035], ["O", 0.0121, 0.3507, 0.7525], ["O", 0.2796, 0.4684, 0.7132], ["Si", 0.0727, 0.0021, 0.8279], ["O", 0.7226, 0.8643, 0.6146], ["O", 0.4658, 0.0942, 0.8342], ["O", 0.209, 0.6024, 0.8729], ["Si", 0.8981, 0.7594, 0.6877], ["Ge", 0.4168, 0.1037, 0.8686], ["Si", 0.2166, 0.4689, 0.8825], ["Ge", 0.2978, 0.7692, 0.7651], ["Si", 0.8847, 0.8978, 0.7797], ["O", 0.1763, 0.8424, 0.6136], ["Ge", 0.3195, 0.8389, 0.6268], ["O", 0.3626, 0.1086, 0.7801], ["O", 0.0532, 0.9935, 0.8608], ["O", 0.5353, 0.549, 0.7404], ["Si", 0.6365, 0.0451, 0.895], ["O", 0.37, 0.4865, 0.8804], ["O", 0.5996, 0.7802, 0.9634], ["Ge", 0.8868, 0.5782, 0.6387], ["O", 0.3021, 0.3061, 0.9227], ["O", 0.2314, 0.564, 0.6633], ["O", 0.7581, 0.7503, 0.7683], ["O", 0.4792, 0.9608, 0.6128], ["Ge", 0.3469, 0.3577, 0.627], ["O", 0.1325, 0.1646, 0.8185], ["O", 0.5925, 0.8717, 0.8144], ["O", 0.5493, 0.3707, 0.9148], ["Ge", 0.9415, 0.2326, 0.726], ["O", 0.3166, 0.3586, 0.662], ["O", 0.9018, 0.0734, 0.6563], ["Si", 0.6739, 0.2664, 0.6456]]}, "definitions": "The barrier for holes is the channel's valence edge less the insulator's, and that for electrons is the insulator's conduction edge less the channel's. By our own rule, the glass's valence edge passes over one filled level for every 20 anions, which in oxides usually puts it 0.2 to 0.7 eV under the highest, and with nitrogen can put it further. Its conduction edge passes over up to as many empty levels that are spread over fewer than ten atoms.", "run_times": ["r²SCAN and HSE06 on the channel's crystal (4 atoms): 11 s on 16 vCPUs (Intel Xeon).", "melt, quench and vibrations of the glass with PET-MAD, 6 runs (114 atoms): 2,387 to 2,602 s each on 4 vCPUs (AMD EPYC).", "r²SCAN relaxation of the glass in the DFT code, 6 runs (114 atoms): 89 to 183 s each on 16 vCPUs (AMD EPYC).", "levels of the glass in the DFT code, once with HSE06 and twice with dielectric-dependent PBE0, 6 runs (114 atoms): 333 to 648 s each on 16 vCPUs (AMD EPYC, Intel Xeon).", "melt and quench of the insulator on the channel with PET-MAD, 10 runs (297 atoms): 989 to 3,298 s each on 16 vCPUs (AMD EPYC, Intel Xeon).", "r²SCAN relaxation of the stack in the DFT code, 10 runs (387 atoms): 531 to 1,775 s each on 16 vCPUs (AMD EPYC, Intel Xeon)."]}